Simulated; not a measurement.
{"material": "amorphous SiO₂/largely crystalline HfO₂ with an oxide layer of 75% Ge and 25% Be", "family": "dipole layers between amorphous silica and largely crystalline hafnia", "design": {"dopant": "Ge", "codopant": "Be", "share": 25}, "added_cations_1e14_per_cm2": {"Be": 1.81, "Ge": 5.44}, "method": "Learned potentials made this structure. NEP89 quenched the two films, and PET-MAD relaxed them, and then, with every mass set to 25 u, melted the middle of the stack at 5000 K, held it at 3200 K for 4.5 ps, cooled it to 1400 K in 9 ps and then to 100 K, and relaxed it. r²SCAN at 500 eV (PAW, Γ point, dipole correction) then relaxed it for up to 12 steps, towards 0.12 eV/Å. Atoms tagged 0 stayed where the potentials put them, and those tagged 2 moved as one body. The undoped stacks' and crystalline oxides' values were calculated beforehand in the DFT code, with the same PAW files. A threshold shift is the vacuum step of a blank, which is the same stack with a layer of HfO₂, less this stack's.", "check_against_measurements": "This method missed its check: for six elements, differences between mean shifts were 0.32 V off, where 0.25 was allowed and predicting no change gives 0.44. That supports a large change's direction, and not its size. The other quantities are unchecked. No measured shift was compared for Be. No measured shift was compared for Ge.", "limits": "There is no silicon channel, gate metal or fixed charge, and the layer was put at the interface by hand. The potentials have no explicit long-range electrostatics. PET-MAD's energies favour large dipoles more than r²SCAN's do, so it probably exaggerates differences between layers. The slab's free faces can set its gap. The melt's height is fixed by an assumed volume for each oxide, which the added thickness mostly repeats.", "note": "This is one small glass. Its step scatters from glass to glass by 0.6 to 1.2 V, depending on the layer, so only the mean of many is a prediction. A state's shares are as the DFT code divides it among the atoms, and another division would give other shares.", "zero_of_the_shifts": "The blank only adds HfO₂ to HfO₂, which should shift nothing, yet its vacuum step lies 0.26 ± 0.05 V from that of the stack with no layer, for an unknown cause. So the zero of these shifts is unsure by about that much, and those from the blank were mostly more negative than the measured ones. This layer's mean shift is negative from the blank and positive from the stack with no layer, so the calculation doesn't show which way it moves a threshold.", "threshold_shift_of_all_cells_V": {"mean": -0.013, "standard_error": 0.083, "cells": 125, "mean_from_the_stack_with_no_layer": 0.26}, "r2SCAN": {"vacuum_step_hafnia_less_silica_eV": -1.223, "slab_gap_eV": 3.826, "highest_filled_state_shares": {"Si": 0.01, "O": 0.95, "Hf": 0.04, "Ge": 0.0, "Be": 0.0}, "lowest_empty_state_shares": {"Si": 0.02, "O": 0.55, "Hf": 0.19, "Ge": 0.24, "Be": 0.0}, "threshold_shift_V": 0.602, "largest_force_left_eV_per_angstrom": 0.095, "dopants": {"Be": {"effective_coordination_number": 2.76, "oxygen_bond_angstrom": 1.536, "share_of_its_oxygens_on_Si": 0.33, "share_of_its_oxygens_on_Hf": 0.5}, "Ge": {"effective_coordination_number": 4.05, "oxygen_bond_angstrom": 1.774, "share_of_its_oxygens_on_Si": 0.27, "share_of_its_oxygens_on_Hf": 0.59}}, "Si_O_Si_bridges": 43, "oxygens_on_one_Si": 10, "O_O_bonds": 0}, "structure_from_the_learned_potentials": {"cell_angstrom": [10.5, 10.5, 29.0], "elements": "Si O O Si Si O O O O Si O O O Si O Si O Si O O O O Si O Si Si Si Si O O Si O O O Si Si Si Si O O O O Si O O O Si O O O O O O O O Si O O O O O O O O O Si O Si O Si O Si O O O Hf O O Hf O Hf Hf Hf O O Hf Hf O Hf O O O Hf O Hf O O O O O Hf Hf O O Hf O Hf O O O O O O Hf Hf O O Hf O O O O O Hf O Hf O O O Hf O Hf O O O Hf Hf O O Hf O O O O Ge Ge O O Ge O O O O O O O O Ge O Be Ge Ge O Be O O", "tags": "0111101011101010110111000111001100110100100001010011111111011110001000012122112121212112222112111121222122111121111221221211222222122112121121211111111111111111111111", "positions_angstrom": [[6.169, 8.598, 8.604], [2.306, 5.178, 12.912], [9.756, 3.136, 9.887], [8.795, 0.193, 11.52], [7.872, 2.501, 13.416], [3.147, 6.063, 6.845], [4.011, 2.642, 14.904], [7.966, 6.501, 6.102], [5.402, 8.108, 9.949], [7.963, 7.897, 12.102], [8.878, 8.13, 13.447], [3.481, 0.656, 8.265], [6.356, 2.765, 13.944], [1.668, 5.991, 7.536], [6.495, 8.964, 14.457], [1.436, 3.488, 6.236], [4.079, 9.206, 18.349], [4.938, 8.694, 14.034], [7.749, 8.847, 8.796], [0.019, 4.935, 11.504], [4.835, 1.292, 10.313], [1.066, 7.162, 11.699], [9.06, 3.06, 6.582], [9.16, 4.525, 7.226], [2.323, 1.757, 8.453], [9.839, 3.502, 11.455], [5.178, 3.678, 14.581], [1.412, 7.711, 10.187], [2.502, 4.258, 5.223], [5.231, 5.897, 5.445], [9.021, 7.957, 9.438], [8.418, 3.53, 12.26], [0.892, 1.212, 8.974], [1.892, 6.64, 9.015], [4.244, 7.848, 11.048], [0.997, 1.038, 12.45], [6.396, 6.218, 6.589], [0.826, 5.819, 12.57], [6.425, 4.864, 7.526], [9.197, 1.808, 7.615], [5.211, 4.695, 15.942], [5.918, 7.503, 7.445], [6.14, 3.351, 6.949], [2.119, 2.193, 6.9], [5.834, 2.175, 8.019], [2.812, 2.787, 9.594], [3.899, 4.96, 5.873], [4.61, 8.559, 12.448], [10.445, 3.09, 5.642], [4.702, 3.563, 6.2], [5.003, 4.92, 13.42], [2.482, 1.169, 11.738], [4.094, 6.209, 11.28], [0.313, 2.493, 12.26], [2.835, 8.472, 10.473], [3.535, 2.12, 10.901], [3.948, 3.448, 11.735], [8.881, 0.762, 9.999], [7.493, 2.953, 6.067], [3.993, 9.884, 14.525], [8.7, 7.204, 10.844], [0.081, 8.535, 9.641], [1.078, 0.661, 14.013], [9.209, 6.753, 8.433], [0.376, 6.528, 6.615], [5.028, 0.92, 8.684], [8.047, 1.091, 12.649], [9.854, 1.72, 9.098], [5.696, 10.062, 8.184], [9.309, 6.097, 6.985], [1.32, 4.409, 7.596], [3.766, 4.97, 12.25], [7.403, 10.224, 21.959], [7.38, 8.827, 18.166], [2.149, 2.489, 23.725], [5.653, 3.86, 22.249], [7.944, 3.306, 17.76], [0.364, 9.43, 18.102], [3.905, 6.444, 23.352], [3.744, 4.14, 18.543], [2.153, 3.859, 22.252], [3.985, 0.85, 15.835], [9.152, 9.111, 22.252], [7.493, 0.904, 18.233], [5.656, 5.299, 23.776], [5.791, 10.252, 18.438], [0.555, 7.591, 19.535], [7.402, 7.699, 21.768], [0.405, 6.446, 23.352], [0.4, 7.698, 21.768], [9.153, 7.74, 23.725], [5.735, 8.803, 20.137], [2.303, 10.12, 18.414], [5.655, 0.049, 23.775], [0.397, 10.235, 15.597], [4.578, 7.257, 14.745], [9.562, 4.457, 16.228], [8.898, 3.777, 20.164], [2.15, 7.739, 23.727], [1.891, 1.185, 19.67], [2.152, 9.11, 22.253], [7.405, 6.445, 23.351], [3.898, 7.698, 21.769], [5.665, 0.242, 16.495], [0.403, 1.196, 23.35], [0.403, 10.223, 21.962], [7.531, 2.276, 19.678], [5.536, 6.31, 19.881], [2.164, 8.873, 20.162], [2.226, 6.211, 19.756], [0.399, 2.447, 21.766], [9.372, 6.425, 19.858], [2.208, 7.895, 17.916], [9.344, 4.924, 18.474], [7.444, 7.46, 19.671], [9.153, 0.049, 23.775], [3.896, 2.447, 21.766], [5.677, 4.994, 18.412], [0.405, 4.975, 21.962], [2.154, 0.048, 23.776], [2.087, 3.558, 20.221], [5.65, 2.49, 23.721], [3.811, 1.22, 17.986], [3.88, 7.562, 19.545], [2.156, 5.297, 23.777], [3.903, 1.196, 23.35], [9.15, 2.49, 23.721], [3.903, 4.974, 21.962], [5.651, 7.74, 23.724], [9.153, 3.861, 22.25], [0.291, 3.45, 18.471], [7.404, 1.197, 23.348], [3.902, 10.223, 21.962], [9.51, 1.243, 19.693], [2.128, 0.156, 16.471], [5.652, 9.111, 22.251], [3.885, 2.376, 19.612], [7.398, 2.45, 21.765], [5.848, 3.616, 19.919], [9.008, 10.129, 18.317], [9.154, 5.299, 23.775], [9.149, 8.914, 20.036], [7.404, 4.976, 21.96], [0.15, 6.448, 17.721], [9.054, 2.694, 16.464], [8.088, 8.487, 14.995], [7.553, 5.076, 14.196], [4.608, 6.607, 17.628], [9.019, 5.602, 14.933], [6.717, 6.958, 12.463], [7.809, 9.413, 11.508], [2.415, 5.872, 15.932], [0.826, 8.285, 15.43], [8.474, 6.996, 15.857], [10.479, 5.832, 13.967], [8.748, 2.381, 14.771], [5.614, 1.173, 19.884], [4.13, 6.184, 16.009], [7.483, 5.862, 18.276], [2.513, 4.76, 19.332], [1.353, 7.128, 16.598], [0.496, 2.312, 19.825], [10.385, 10.47, 11.884], [6.532, 5.749, 13.293], [8.888, 9.709, 15.946], [9.988, 1.271, 16.875]]}, "structure_after_r2SCAN": {"cell_angstrom": [10.5, 10.5, 29.0], "elements": "Si O O Si Si O O O O Si O O O Si O Si O Si O O O O Si O Si Si Si Si O O Si O O O Si Si Si Si O O O O Si O O O Si O O O O O O O O Si O O O O O O O O O Si O Si O Si O Si O O O Hf O O Hf O Hf Hf Hf O O Hf Hf O Hf O O O Hf O Hf O O O O O Hf Hf O O Hf O Hf O O O O O O Hf Hf O O Hf O O O O O Hf O Hf O O O Hf O Hf O O O Hf Hf O O Hf O O O O Ge Ge O O Ge O O O O O O O O Ge O Be Ge Ge O Be O O", "tags": "0111101011101010110111000111001100110100100001010011111111011110001000012122112121212112222112111121222122111121111221221211222222122112121121211111111111111111111111", "positions_angstrom": [[6.169, 8.598, 8.604], [2.438, 5.268, 12.864], [9.804, 3.177, 9.823], [8.884, 0.314, 11.556], [8.098, 2.718, 13.405], [3.147, 6.063, 6.845], [4.201, 2.933, 14.827], [7.966, 6.501, 6.102], [5.464, 8.134, 9.956], [8.071, 8.046, 12.085], [9.051, 8.246, 13.383], [3.481, 0.656, 8.265], [6.59, 2.973, 13.959], [1.668, 5.991, 7.536], [6.693, 9.142, 14.395], [1.436, 3.488, 6.236], [4.421, 9.6, 18.217], [5.136, 8.901, 13.933], [7.749, 8.847, 8.796], [0.212, 5.039, 11.372], [4.886, 1.338, 10.291], [1.185, 7.295, 11.644], [9.06, 3.06, 6.582], [9.16, 4.525, 7.226], [2.323, 1.757, 8.453], [9.971, 3.633, 11.358], [5.415, 3.917, 14.538], [1.472, 7.798, 10.112], [2.502, 4.258, 5.223], [5.231, 5.897, 5.445], [9.068, 8.006, 9.389], [8.573, 3.719, 12.199], [0.892, 1.212, 8.974], [1.892, 6.64, 9.015], [4.281, 7.96, 11.023], [1.104, 1.168, 12.378], [6.396, 6.218, 6.589], [0.981, 5.927, 12.472], [6.425, 4.864, 7.526], [9.197, 1.808, 7.615], [5.489, 4.964, 15.864], [5.918, 7.503, 7.445], [6.14, 3.351, 6.949], [2.119, 2.193, 6.9], [5.834, 2.175, 8.019], [2.853, 2.828, 9.541], [3.899, 4.96, 5.873], [4.676, 8.739, 12.376], [10.445, 3.09, 5.642], [4.702, 3.563, 6.2], [5.181, 5.075, 13.327], [2.586, 1.264, 11.683], [4.161, 6.331, 11.249], [0.43, 2.617, 12.164], [2.901, 8.566, 10.362], [3.62, 2.221, 10.853], [4.074, 3.565, 11.644], [8.882, 0.809, 10.011], [7.493, 2.953, 6.067], [4.28, 10.15, 14.436], [8.804, 7.341, 10.839], [0.132, 8.595, 9.539], [1.238, 0.858, 13.94], [9.209, 6.753, 8.433], [0.376, 6.528, 6.615], [5.028, 0.92, 8.684], [8.24, 1.27, 12.696], [9.854, 1.72, 9.098], [5.696, 10.062, 8.184], [9.309, 6.097, 6.985], [1.32, 4.409, 7.596], [3.897, 5.073, 12.204], [7.77, 10.655, 21.833], [7.743, 9.215, 18.055], [2.516, 2.919, 23.598], [6.02, 4.291, 22.123], [8.24, 3.677, 17.673], [0.692, 9.794, 17.928], [4.272, 6.874, 23.226], [4.111, 4.542, 18.439], [2.52, 4.289, 22.125], [4.29, 1.135, 15.716], [9.519, 9.541, 22.126], [7.841, 1.28, 18.153], [6.022, 5.729, 23.649], [6.14, 10.649, 18.313], [0.904, 7.976, 19.424], [7.768, 8.129, 21.641], [0.772, 6.876, 23.226], [0.767, 8.128, 21.641], [9.519, 8.17, 23.599], [6.096, 9.227, 20.01], [2.64, 10.51, 18.288], [6.021, 0.479, 23.648], [0.677, 10.472, 15.561], [4.73, 7.468, 14.62], [9.854, 4.794, 16.15], [9.264, 4.179, 20.051], [2.517, 8.169, 23.601], [2.227, 1.584, 19.551], [2.519, 9.54, 22.127], [7.771, 6.876, 23.225], [4.264, 8.128, 21.642], [6.01, 0.64, 16.372], [0.77, 1.626, 23.223], [0.77, 10.653, 21.835], [7.874, 2.676, 19.572], [5.895, 6.73, 19.762], [2.508, 9.277, 20.027], [2.594, 6.609, 19.649], [0.766, 2.877, 21.639], [9.723, 6.825, 19.761], [2.556, 8.267, 17.783], [9.682, 5.311, 18.367], [7.799, 7.859, 19.558], [9.52, 0.479, 23.649], [4.263, 2.877, 21.64], [6.05, 5.386, 18.324], [0.771, 5.405, 21.836], [2.52, 0.478, 23.65], [2.429, 3.971, 20.086], [6.017, 2.92, 23.594], [4.119, 1.6, 17.856], [4.23, 7.962, 19.413], [2.522, 5.728, 23.65], [4.27, 1.626, 23.224], [9.517, 2.92, 23.595], [4.27, 5.404, 21.835], [6.017, 8.17, 23.597], [9.52, 4.291, 22.123], [0.604, 3.797, 18.323], [7.77, 1.627, 23.222], [4.269, 10.653, 21.836], [9.852, 1.644, 19.613], [2.446, 0.466, 16.343], [6.019, 9.541, 22.124], [4.211, 2.768, 19.476], [7.765, 2.88, 21.638], [6.209, 4.034, 19.827], [9.36, 10.531, 18.245], [9.521, 5.729, 23.649], [9.522, 9.321, 19.932], [7.771, 5.406, 21.833], [0.482, 6.808, 17.642], [9.378, 3.038, 16.403], [8.314, 8.743, 14.921], [7.734, 5.328, 14.157], [4.966, 6.976, 17.5], [9.211, 5.88, 14.849], [6.802, 7.147, 12.431], [7.862, 9.57, 11.566], [2.696, 6.102, 15.928], [1.125, 8.536, 15.319], [8.715, 7.271, 15.805], [10.644, 5.996, 13.852], [9.032, 2.716, 14.72], [5.94, 1.597, 19.739], [4.404, 6.436, 15.946], [7.842, 6.256, 18.19], [2.886, 5.166, 19.213], [1.686, 7.432, 16.512], [0.836, 2.714, 19.714], [10.489, 10.584, 11.844], [6.679, 5.935, 13.25], [9.153, 10.008, 15.768], [10.279, 1.584, 16.798]]}, "run_times": ["melt and quench of 2 cells with the learned potential PET-MAD, 64 runs (166 atoms): 2,776 to 7,722 s each on 4 vCPUs (AMD EPYC, Intel Xeon).", "r²SCAN relaxation, 128 runs (166 atoms): 108 to 814 s each on 16 vCPUs (AMD EPYC, Intel Xeon).", "HSE06 single point, 4 runs (166 atoms): 473 to 689 s each on 16 vCPUs (AMD EPYC)."]}